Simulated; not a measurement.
{"material": "Sb(0001) on WO₂(100) (tugarinovite structure)", "family": "metal films on metallic oxides", "design": {"metal": "Sb(0001)", "substrate": "WO2(100)"}, "interface": "Sb(0001) on WO₂(100) (tugarinovite structure)", "metal_structure": "α-arsenic", "model": "A clean film on a clean face, at 0 K. It is strained to a common cell with at least six of its atoms to a layer, and never to a smaller one or a multiple of that, even where the two lattices match, so it usually meets the face at many different sites. The work of adhesion is the work to part them, or twice the metal's surface energy if that is less. The contact angle follows from it by the Young–Dupré equation.", "method": "r²SCAN+rVV10 with PAW at 450 eV, in the DFT code. The learned potential PET-MAD searched for the face's reconstruction and the film's placing, and DFT relaxed the lowest that it found, with the ceramic's lower half held and the film's outer layers rigid. There is no dipole correction. Each material's crystal and surface energy, and an insulator's band edges, were calculated once beforehand, and aren't among this design's timed runs.", "check_against_measurements": {"summary": "No measurement of wetting was found for these crystals, so the values are unchecked. On insulating oxides and halides, the same method's changes were 0.73 J/m² off, against 0.84 for predicting none.", "properties": {}}, "known_limit": "There is no Hubbard U, and no spin unless the metal is a magnet, so the oxide's metal ions at the cut face may be poorly described.", "work_of_adhesion_J_per_m2": 0.6, "work_to_part_J_per_m2": 0.66, "work_to_part_before_sides_relax_J_per_m2": 1.0, "work_to_part_by_PET_MAD_J_per_m2": 0.51, "given_back_as_sides_relax_J_per_m2": {"film": 0.15, "ceramic": 0.19}, "contact_angle_degrees": 0, "metal_surface_energy_J_per_m2": 0.3, "ceramic_surface_energy_mean_of_both_faces_J_per_m2": 1.91, "first_layer_above_highest_ceramic_atom_angstrom": 2.25, "first_layer_to_nearest_ceramic_atom": {"Sb–O": {"least_angstrom": 2.72, "mean_angstrom": 2.95, "film_atoms": 7, "film_atoms_near_the_least": 4, "near_means_within_angstrom": 0.35}, "Sb–W": {"least_angstrom": 2.92, "mean_angstrom": 3.08, "film_atoms": 7, "film_atoms_near_the_least": 6, "near_means_within_angstrom": 0.35}}, "in_the_top_angstrom_of_a_cell_of_the_bare_face": "2 O and 2 W", "area_angstrom2": 110.9, "film_principal_strains": [-0.0114, -0.012], "angle_as_laid_between_film_shortest_in_plane_bond_and_face_shortest_repeat_degrees": 10.9, "k_mesh": [3, 3, 1], "crystals": ["WO₂ is indexed in P21/c, with a = 5.550 Å, b = 4.898 Å, c = 5.660 Å, β = 120.7°, as DFT relaxed it. It started from the Crystallography Open Database's entry 1548686, which PET-MAD relaxed first.", "Sb is indexed in R-3m, with a = 4.328 Å, c = 11.344 Å, as DFT relaxed it. It started from the Crystallography Open Database's entry 9009655, which PET-MAD relaxed first."], "structure_relaxed_by_PET_MAD": {"cell_angstrom": [[9.797, 5.66, 0.0], [-9.797, 5.66, 0.0], [0.0, 0.0, 30.954]], "elements": ["O", "O", "O", "O", "O", "O", "O", "O", "W", "W", "W", "W", "W", "W", "W", "W", "O", "O", "O", "O", "O", "O", "O", "O", "O", "O", "O", "O", "O", "O", "O", "O", "W", "W", "W", "W", "W", "W", "W", "W", "O", "O", "O", "O", "O", "O", "O", "O", "O", "O", "O", "O", "O", "O", "O", "O", "W", "W", "W", "W", "W", "W", "W", "W", "O", "O", "O", "O", "O", "O", "O", "O", "O", "O", "O", "O", "O", "O", "O", "O", "W", "W", "W", "W", "W", "W", "W", "W", "O", "O", "O", "O", "O", "O", "O", "O", "Sb", "Sb", "Sb", "Sb", "Sb", "Sb", "Sb", "Sb", "Sb", "Sb", "Sb", "Sb", "Sb", "Sb", "Sb", "Sb", "Sb", "Sb", "Sb", "Sb", "Sb", "Sb", "Sb", "Sb", "Sb", "Sb", "Sb", "Sb", "Sb", "Sb", "Sb", "Sb", "Sb", "Sb", "Sb", "Sb", "Sb", "Sb", "Sb", "Sb", "Sb", "Sb"], "positions_angstrom": [[8.463, 4.989, 5.501], [3.564, 4.989, 5.501], [-6.232, 4.989, 5.501], [-1.334, 4.989, 5.501], [-1.116, 7.819, 5.5], [-6.015, 7.819, 5.5], [3.782, 7.819, 5.5], [-1.116, 2.159, 5.5], [-0.146, 6.212, 6.256], [-5.044, 6.212, 6.256], [4.753, 6.212, 6.256], [-0.146, 0.552, 6.256], [-2.304, 9.043, 6.255], [2.594, 3.383, 6.255], [2.594, 9.043, 6.255], [-2.304, 3.383, 6.255], [-3.549, 7.511, 6.683], [1.35, 1.851, 6.683], [1.35, 7.511, 6.683], [6.248, 7.511, 6.683], [5.997, 4.68, 6.681], [1.099, 4.68, 6.681], [1.099, 10.34, 6.681], [-3.8, 4.68, 6.681], [-1.368, 9.509, 7.868], [3.531, 3.849, 7.868], [-6.266, 3.849, 7.868], [-1.368, 3.849, 7.868], [-1.082, 6.678, 7.869], [-5.981, 6.678, 7.869], [3.816, 6.678, 7.869], [-1.082, 1.018, 7.869], [-2.514, 7.92, 8.403], [2.384, 2.26, 8.403], [2.384, 7.92, 8.403], [-2.514, 2.26, 8.403], [4.963, 5.09, 8.404], [0.064, 5.09, 8.404], [0.064, 10.75, 8.404], [-4.834, 5.09, 8.404], [5.867, 3.421, 9.163], [0.968, 3.421, 9.163], [0.968, 9.081, 9.163], [-3.93, 3.421, 9.163], [-3.418, 6.251, 9.163], [-8.316, 6.251, 9.163], [1.481, 6.251, 9.163], [6.379, 6.251, 9.163], [-1.499, 7.914, 10.187], [3.404, 2.248, 10.206], [3.414, 7.933, 10.207], [-1.483, 2.26, 10.218], [-0.96, 10.752, 10.205], [3.948, 5.092, 10.207], [-5.844, 5.081, 10.199], [-0.949, 5.066, 10.19], [-0.079, 9.046, 10.981], [4.838, 3.385, 11.001], [-4.938, 3.406, 11.003], [-0.032, 3.392, 11.019], [-2.397, 6.21, 10.955], [-7.295, 6.217, 10.976], [2.523, 6.241, 11.011], [7.415, 6.232, 11.015], [-3.834, 7.459, 11.496], [1.059, 1.789, 11.518], [1.07, 7.475, 11.473], [5.966, 7.464, 11.51], [6.289, 4.631, 11.516], [1.42, 4.63, 11.506], [1.378, 10.279, 11.488], [-3.488, 4.626, 11.496], [-1.322, 6.632, 12.514], [-6.251, 6.6, 12.636], [3.554, 6.67, 12.676], [-1.346, 0.957, 12.717], [-1.11, 9.442, 12.672], [3.817, 3.797, 12.669], [-5.946, 3.814, 12.738], [-1.018, 3.827, 12.702], [7.194, 5.083, 13.214], [2.364, 5.104, 13.22], [-7.485, 5.07, 13.142], [-2.492, 5.126, 13.186], [-4.789, 7.883, 13.202], [0.171, 2.256, 13.242], [0.097, 7.89, 13.189], [5.086, 7.965, 13.214], [-3.57, 9.146, 13.817], [1.445, 3.489, 13.819], [1.358, 9.107, 13.761], [-3.377, 3.507, 13.775], [-3.791, 6.311, 13.803], [1.136, 0.657, 13.867], [1.036, 6.3, 13.773], [5.952, 6.354, 13.842], [3.009, 5.6, 16.027], [5.366, 8.808, 16.28], [1.577, 9.866, 16.345], [-2.535, 10.591, 16.213], [8.52, 12.331, 15.5], [4.136, 13.009, 16.017], [9.579, 8.072, 16.175], [1.0, 7.195, 17.374], [3.802, 10.593, 17.91], [-0.362, 11.381, 17.861], [5.218, 6.355, 17.721], [6.638, 13.685, 17.336], [12.065, 8.924, 17.526], [7.79, 9.714, 17.584], [4.708, 4.112, 20.163], [7.507, 7.347, 20.163], [3.309, 8.155, 20.163], [-0.89, 8.964, 20.163], [10.306, 10.581, 20.163], [6.108, 11.39, 20.163], [1.909, 12.198, 20.163], [2.842, 5.73, 21.673], [5.641, 8.964, 21.673], [1.443, 9.772, 21.673], [-2.756, 10.581, 21.673], [8.44, 12.198, 21.673], [4.242, 13.007, 21.673], [9.84, 8.155, 21.673], [0.976, 7.347, 23.944], [3.775, 10.581, 23.944], [-0.424, 11.39, 23.944], [5.175, 6.538, 23.944], [6.574, 13.815, 23.944], [12.173, 8.964, 23.944], [7.974, 9.772, 23.944], [4.708, 4.112, 25.454], [7.507, 7.347, 25.454], [3.309, 8.155, 25.454], [-0.89, 8.964, 25.454], [10.306, 10.581, 25.454], [6.108, 11.39, 25.454], [1.909, 12.198, 25.454]]}, "structure_relaxed_by_DFT": {"cell_angstrom": [[9.797, 5.66, 0.0], [-9.797, 5.66, 0.0], [0.0, 0.0, 30.954]], "elements": ["O", "O", "O", "O", "O", "O", "O", "O", "W", "W", "W", "W", "W", "W", "W", "W", "O", "O", "O", "O", "O", "O", "O", "O", "O", "O", "O", "O", "O", "O", "O", "O", "W", "W", "W", "W", "W", "W", "W", "W", "O", "O", "O", "O", "O", "O", "O", "O", "O", "O", "O", "O", "O", "O", "O", "O", "W", "W", "W", "W", "W", "W", "W", "W", "O", "O", "O", "O", "O", "O", "O", "O", "O", "O", "O", "O", "O", "O", "O", "O", "W", "W", "W", "W", "W", "W", "W", "W", "O", "O", "O", "O", "O", "O", "O", "O", "Sb", "Sb", "Sb", "Sb", "Sb", "Sb", "Sb", "Sb", "Sb", "Sb", "Sb", "Sb", "Sb", "Sb", "Sb", "Sb", "Sb", "Sb", "Sb", "Sb", "Sb", "Sb", "Sb", "Sb", "Sb", "Sb", "Sb", "Sb", "Sb", "Sb", "Sb", "Sb", "Sb", "Sb", "Sb", "Sb", "Sb", "Sb", "Sb", "Sb", "Sb", "Sb"], "positions_angstrom": [[8.463, 4.989, 5.501], [3.564, 4.989, 5.501], [-6.232, 4.989, 5.501], [-1.334, 4.989, 5.501], [-1.116, 7.819, 5.5], [-6.015, 7.819, 5.5], [3.782, 7.819, 5.5], [-1.116, 2.159, 5.5], [-0.146, 6.212, 6.256], [-5.044, 6.212, 6.256], [4.753, 6.212, 6.256], [-0.146, 0.552, 6.256], [-2.304, 9.043, 6.255], [2.594, 3.383, 6.255], [2.594, 9.043, 6.255], [-2.304, 3.383, 6.255], [-3.549, 7.511, 6.683], [1.35, 1.851, 6.683], [1.35, 7.511, 6.683], [6.248, 7.511, 6.683], [5.997, 4.68, 6.681], [1.099, 4.68, 6.681], [1.099, 10.34, 6.681], [-3.8, 4.68, 6.681], [-1.368, 9.509, 7.868], [3.531, 3.849, 7.868], [-6.266, 3.849, 7.868], [-1.368, 3.849, 7.868], [-1.082, 6.678, 7.869], [-5.981, 6.678, 7.869], [3.816, 6.678, 7.869], [-1.082, 1.018, 7.869], [-2.514, 7.92, 8.403], [2.384, 2.26, 8.403], [2.384, 7.92, 8.403], [-2.514, 2.26, 8.403], [4.963, 5.09, 8.404], [0.064, 5.09, 8.404], [0.064, 10.75, 8.404], [-4.834, 5.09, 8.404], [5.867, 3.421, 9.163], [0.968, 3.421, 9.163], [0.968, 9.081, 9.163], [-3.93, 3.421, 9.163], [-3.418, 6.251, 9.163], [-8.316, 6.251, 9.163], [1.481, 6.251, 9.163], [6.379, 6.251, 9.163], [-1.497, 7.931, 10.195], [3.408, 2.268, 10.212], [3.41, 7.946, 10.216], [-1.482, 2.277, 10.226], [-0.957, 10.768, 10.214], [3.944, 5.108, 10.215], [-5.845, 5.097, 10.21], [-0.951, 5.085, 10.201], [-0.074, 9.061, 10.975], [4.849, 3.41, 10.996], [-4.932, 3.415, 10.999], [-0.024, 3.41, 11.01], [-2.399, 6.226, 10.961], [-7.296, 6.236, 10.974], [2.51, 6.255, 11.004], [7.409, 6.243, 11.013], [-3.836, 7.469, 11.497], [1.07, 1.808, 11.512], [1.05, 7.47, 11.468], [5.966, 7.463, 11.506], [6.289, 4.641, 11.506], [1.414, 4.642, 11.502], [1.381, 10.288, 11.489], [-3.495, 4.634, 11.492], [-1.352, 6.666, 12.546], [-6.269, 6.647, 12.634], [3.522, 6.709, 12.662], [-1.368, 1.001, 12.696], [-1.093, 9.485, 12.648], [3.836, 3.837, 12.652], [-5.922, 3.862, 12.702], [-0.996, 3.868, 12.682], [7.208, 5.093, 13.205], [2.365, 5.118, 13.206], [-7.463, 5.088, 13.128], [-2.501, 5.127, 13.164], [-4.795, 7.898, 13.181], [0.162, 2.27, 13.22], [0.098, 7.92, 13.182], [5.07, 7.966, 13.198], [-3.526, 9.104, 13.812], [1.478, 3.449, 13.808], [1.423, 9.073, 13.742], [-3.333, 3.434, 13.749], [-3.824, 6.267, 13.807], [1.104, 0.624, 13.84], [1.002, 6.263, 13.774], [5.892, 6.288, 13.811], [2.967, 5.602, 16.073], [5.331, 8.802, 16.255], [1.51, 9.852, 16.341], [-2.519, 10.577, 16.192], [8.552, 12.493, 15.534], [4.152, 12.998, 16.066], [9.574, 8.081, 16.197], [0.946, 7.214, 17.419], [3.774, 10.588, 17.867], [-0.384, 11.376, 17.872], [5.226, 6.346, 17.692], [6.671, 13.697, 17.362], [12.044, 8.912, 17.537], [7.736, 9.733, 17.566], [4.695, 4.098, 20.059], [7.494, 7.333, 20.059], [3.295, 8.141, 20.059], [-0.904, 8.95, 20.059], [10.293, 10.567, 20.059], [6.094, 11.376, 20.059], [1.896, 12.184, 20.059], [2.829, 5.716, 21.569], [5.628, 8.95, 21.569], [1.429, 9.758, 21.569], [-2.77, 10.567, 21.569], [8.427, 12.184, 21.569], [4.228, 12.993, 21.569], [9.827, 8.141, 21.569], [0.963, 7.333, 23.84], [3.762, 10.567, 23.84], [-0.437, 11.376, 23.84], [5.161, 6.524, 23.84], [6.561, 13.801, 23.84], [12.159, 8.95, 23.84], [7.96, 9.758, 23.84], [4.695, 4.098, 25.35], [7.494, 7.333, 25.35], [3.295, 8.141, 25.35], [-0.904, 8.95, 25.35], [10.293, 10.567, 25.35], [6.094, 11.376, 25.35], [1.896, 12.184, 25.35]]}, "work_of_adhesion_is_capped": "The calculated work to part is larger than the metal's own work of cohesion, so the work of adhesion is the latter. The work to part is the interface's, and a margin of under about 0.1 J/m² doesn't settle which would break first.", "run_times": ["search of a film's placings with PET-MAD (138 atoms): 185 s on 16 vCPUs (AMD EPYC).", "r²SCAN+rVV10 relaxation of a slab, 5 runs (42 to 138 atoms): 38 to 468 s each on 16 vCPUs (AMD EPYC, Intel Xeon)."]}